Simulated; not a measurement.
{"formula": "Lu7Pd2Te2", "space_group": "Imm2", "property": "plasma frequency and Fermi velocity", "method": {"name": "r²SCAN", "program": "The DFT code and BoltzTraP2 26.3.1", "known_error": "In our tests on 28 metals, its plasma frequencies missed the measured ones by 13% in the median and were mostly too high, most of all in the magnets Fe and FeSn, at 1.7 and 2.6 times the measured."}, "notes": ["BoltzTraP2 interpolated the bands from 336 irreducible k-points. The sums over the Fermi surface are at 300 K, without spin–orbit coupling. The plasma frequency is Drude's, unscreened. All electrons are taken to have one mean free path λ, which isn't calculated. Correlations that make electrons heavier are left out."], "structure": {"cell": {"a": 3.888, "b": 15.203, "c": 9.466}, "sites": [["Lu", "2a", 0, 0, 0], ["Lu", "4d", 0, 0.1306, 0.4135], ["Lu", "4d", 0, 0.3162, 0.6239], ["Lu", "4d", 0, 0.3569, 0.2664], ["Pd", "4d", 0, 0.2369, 0.9303], ["Te", "2a", 0, 0, 0.6585], ["Te", "2b", 0, 0.5, 0.7635]], "relaxed_in": "r²SCAN", "starting_structure": "a measured one from the Crystallography Open Database"}, "values": {"plasma_frequency_eV": 2.13, "rms_fermi_velocity_1e5_m_per_s": 2.35, "resistivity_times_mean_free_path_1e-16_ohm_m2": 29.1, "lowest_plasma_frequency_eV": 0.88, "highest_plasma_frequency_eV": 3.41, "resistivity_times_mean_free_path_along_best_axis_1e-16_ohm_m2": 11.9, "resistivity_times_mean_free_path_along_worst_axis_1e-16_ohm_m2": 144}, "ground_state": {"method": "r²SCAN", "program": "dft", "energy_above_hull_meV_per_atom": 0, "magnetic_order": "none"}, "notes_on_the_results": {"notes": ["The plasma frequency is 3.41 eV along a, 1.09 along c and 0.88 along b, with a root mean square of 2.13. On their own k-mesh, these sums have 0.80 states per eV and atom at the Fermi level.", "The resistivity times λ is 11.9 × 10⁻¹⁶ Ω m² along a, 80.1 along c and 144 along b, with a harmonic mean of 29.1."]}, "run_times": {"this_property": ["r²SCAN single point with band energies, 5 runs (11 atoms, 192 k-points): from 27 s (bands at 60 k-points) to 67 s (bands at 320 k-points) on 16 vCPUs (AMD EPYC), summing to 4.1 min.", "BoltzTraP2, band interpolation and Boltzmann transport, 3 runs (11 atoms, 8 bands): from 4 s (60 irreducible k-points) to 5 s (336 irreducible k-points) on 4 vCPUs (AMD EPYC), summing to 14 s.", "Together these used 67 vCPU-minutes."]}}